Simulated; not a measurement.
{"formula": "CoSi", "space_group": "P2_13", "property": "relaxed structure and ground state", "method": {"name": "PBE0", "program": "dft", "in_general": "The crystal is relaxed with density functional theory in a plane-wave PAW code, using PBE0, a hybrid functional with a quarter of exact exchange, with spin. DFT starts from a learned potential's guess (PET-MAD or PET-OMat) where that lies near the starting structure, and from the starting structure too where the guess goes far. A few collinear magnetic orders are tried wherever a moment survives, and the relaxation keeps the starting symmetry unless such an order lowers it. All this is at 0 K, for perfectly ordered crystals, without zero-point energy, spin–orbit coupling, a Hubbard U or long-range dispersion forces. Here r²SCAN relaxes each crystal first and searches its magnetic orders. PBE0 then relaxes it again on a coarser k-mesh, and its energy is corrected to the usual mesh by the change that r²SCAN shows between the two. In HSE06, where we tested it, that leaves an error of about 2 meV per atom in an insulator, and up to 20 in a metal. Where both functionals give a crystal no moments and a gap of over 0.15 eV, and r²SCAN shows that the coarser mesh displaces its structure, that is corrected in the same way.", "caveats": ["The hcp Co that was compared keeps the crystal's symmetry. In our tests in HSE06, a state of its d orbitals with lower symmetry lay up to 0.11 eV per atom below that, though still above fcc Co."]}, "notes": ["PBE0 began from r²SCAN's result, and ran on a coarser k-mesh. Its energy is corrected to the usual mesh by the change that r²SCAN shows between the two, which in a metal leaves it uncertain by 5 to 20 meV per atom.", "The hcp Co that was compared keeps the crystal's symmetry. In our tests in HSE06, a state of its d orbitals with lower symmetry lay up to 0.11 eV per atom below that, though still above fcc Co."], "caution": "Some of these results are doubtful; see the notes after them.", "values": {"volume_Å3_per_atom": 10.95, "density_g_per_cm3": 6.6, "formation_energy_eV_per_atom": -0.367, "band_gap_eV": 0.0, "magnetic_order": "ferromagnetic", "net_spin_moment_μB_per_formula_unit": 1.0, "largest_atomic_spin_moment_μB": 1.17}, "structure": {"cell": {"a": 4.441}, "sites": [["Co", "4a", 0.1115, 0.1115, 0.1115], ["Si", "4a", 0.4063, 0.4063, 0.4063]], "relaxed_in": "PBE0", "starting_structure": "a measured one from the Crystallography Open Database", "before_relaxation": {"space_group": "P2_13", "cell": {"a": 4.438}, "sites": [["Co", "4a", 0.11, 0.11, 0.11], ["Si", "4a", 0.407, 0.407, 0.407]]}}, "measured": ["Measured at an unlisted temperature: a = 4.438 Å (Boren, Arkiv foer Kemi, Mineralogi och Geologi, A 11, 1, 1933; COD 1010036). Cells that old were often given in kX units, and so may be 0.2% too short. The relaxed volume is 0.2% larger. In the measured cell, the relaxed fractional coordinates put every atom within 0.02 Å of its measured place."], "notes_on_the_results": {"notes": ["Relaxed CoSi: space group P2_13, 8 atoms in the primitive cell, 10.95 Å³ per atom, 6.60 g/cm³", "Neighbours: Co has 7 Si (1 at 2.27, 3 at 2.33 and 3 at 2.47 Å) and 6 Co at 2.72 Å. Si has 7 Co (1 at 2.27, 3 at 2.33 and 3 at 2.47 Å). The shortest Si–Si distance is 2.75 Å.", "Formation energy: −0.367 eV per atom, from ferromagnetic fcc Co (space group Fm-3m; PBE0 puts this form 130 meV per atom lower than hcp Co) and Si (space group Fd-3m).", "Magnetism: ferromagnetic, with a net moment of 1.00 μB per formula unit (μ₀M = 0.532 T). The moments within atomic spheres, whose radii are about 0.4 of each atom's shortest bond and so grow with it, are Co 1.17, Si −0.04 μB. r²SCAN gives smaller moments or none. These came from a start with parallel high spins in PBE0, which ended 25 meV per atom below its run from r²SCAN's state, before any atom moved. Opposed spins of that size weren't tried, so they may lie lower.", "The d or f electrons can settle in several states. Started with a U on them, they end 25 meV per atom lower than from the usual start, before PBE0 moves any atom, and that state is given. The U itself isn't in the result. In a magnetic alloy or element, PBE0 has several states of the d orbitals, and one of lower symmetry may lie below this one. In our tests in HSE06 one did in four of eight such metals, by 0.04 to 0.21 eV per atom.", "r²SCAN had relaxed the crystal to 10.53 Å³ per atom.", "Band gap (PBE0): none, so it is a metal."], "on_the_method": {"caveats": ["The U itself isn't in the result. In a magnetic alloy or element, PBE0 has several states of the d orbitals, and one of lower symmetry may lie below this one. In our tests in HSE06 one did in four of eight such metals, by 0.04 to 0.21 eV per atom."]}}, "run_times": {"this_calculation": ["The learned potential PET-OMat, first guess at the structure, which DFT may not use (8 atoms): 12 s on 4 vCPUs (AMD EPYC).", "r²SCAN single point, 10 runs (8 atoms): from 6 s (128 k-points, spin-polarised) to 33 s (432 k-points, spin-polarised, light settings) on 4 vCPUs, summing to 2.6 min.", "r²SCAN single point, 4 runs (16 atoms, spin-polarised, light settings): from 9 s (6×6×6 k-mesh) to 13 s (216 k-points) on 16 vCPUs (Intel Xeon), summing to 45 s.", "r²SCAN relaxation (8 atoms, 432 k-points, 8 steps): 22 s on 4 vCPUs (Intel Xeon).", "PBE0 single point, 3 runs (8 atoms, 128 k-points): from 22 s to 2.2 min (spin-polarised) on 16 vCPUs (Intel Xeon), summing to 3.4 min.", "PBE0 relaxation, 2 runs (8 atoms, 128 k-points, spin-polarised): 2.1 min (5 steps) and 7.8 min (10 steps) on 16 vCPUs.", "Together these used 3.9 vCPU-hours."]}}